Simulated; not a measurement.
{"formula": "Fe2B2O5", "space_group": "P1", "property": "refractive index and optical absorption", "method": {"name": "r²SCAN+U by independent particles, moved to HSE06's gap, without excitons, local fields, phonons or spin–orbit coupling", "program": "dft", "known_error": "We have no test on magnets, and in our tests on 54 other crystals with direct gaps over 1.2 eV, it missed the refractive index measured below the gap by 3% on average."}, "notes": ["In a magnet one shift for all transitions is crude, and those within an ion's own shell, which colour many such crystals, are missing.", "The onsets share the error of HSE06's gap. In our tests on 44 magnetic insulators of 3d metals, HSE06 missed the measured gap, mostly an edge of absorption, by 0.7 eV on average, and was usually too wide.", "The remaining notes are on the crystal's structure and ground state.", "In our tests on oxides, the gap in r²SCAN with a U missed measured ones by 0.5 eV on average, and was about as often too wide as too narrow.", "r²SCAN+U can choose the wrong magnetic order, or give one to a crystal that really has none."], "caution": "Some of these results are doubtful; see the notes after them.", "values": {"refractive_index_at_long_wavelengths": 1.77, "electronic_permittivity": 3.15, "refractive_index_at_589_nm": 1.8, "refractive_index_at_589_nm_by_polarisation": {"at 41° from a": 1.74, "at 39° from c": 1.81, "at 14° from b": 1.85}, "birefringence_at_long_wavelengths": 0.103, "birefringence_at_589_nm": 0.109, "abbe_number": 39, "onset_of_direct_absorption_at_1_per_μm_eV": 3.71, "onset_above_band_gap_eV": 0.47, "onset_of_direct_absorption_at_10_per_μm_eV": 5.96, "direct_absorption_at_589_nm_per_μm": 0, "efficiency_of_an_ideal_solar_cell_0.5_μm_thick_by_direct_absorption_percent": 0.9}, "structure": {"cell": {"a": 3.167, "b": 4.977, "c": 6.44, "alpha": 68.79, "beta": 88.47, "gamma": 87.11}, "sites": [["Fe", "1a", 0, 0, 0], ["Fe", "1a", 0.4931, 0.51, 0.5945], ["B", "1a", 0.558, 0.4456, 0.1095], ["B", "1a", 0.9189, 0.0803, 0.4948], ["O", "1a", 0.0187, 0.1856, 0.6559], ["O", "1a", 0.4934, 0.7322, 0.0585], ["O", "1a", 0.5135, 0.3115, 0.9616], ["O", "1a", 0.6744, 0.2909, 0.3295], ["O", "1a", 1.0033, 0.8119, 0.4934]], "relaxed_in": "r²SCAN+U (U = 2.5 eV on Fe)", "starting_structure": "a calculated one from the Alexandria database"}, "ground_state": {"method": "r²SCAN+U", "program": "dft", "energy_above_hull_meV_per_atom": 65, "magnetic_order": "antiferromagnetic"}, "notes_on_the_results": {"notes": ["Every transition is moved up by 0.63 eV, which makes the least direct gap 3.27 eV, as in HSE06. The band gap in HSE06 is 3.24 eV, and without phonons nothing is absorbed between the two.", "The transition across r²SCAN+U's least direct gap is weak: its Kane energy 2|p|²/m is 0.03 eV, as a mean over polarisations. No transition at that point up to 3.0 eV higher has a mean Kane energy of 1 eV.", "Direct absorption that is under 1 per μm, but can still matter in a thick piece, begins at the least direct gap of 3.27 eV.", "Some polarisation reaches 1 per μm at 3.30 eV, but from 3.43 to 3.69 eV none does, and only at 4.28 eV do they all. The first polarisation lies at 30° from b and the last along b, 31° apart. In between, the strongest absorption falls back to 0.71 per μm, at 3.62 eV.", "A weaker band lies below the main absorption, and the onset at 1 per μm may be either's.", "The remaining notes are on the crystal's structure and ground state.", "Another structure of this formula, one from the Materials Project in space group P-1, lies 57 meV per atom below the crystal.", "The lowest calculated mixture of competing phases rests on the fitted energy of Fe, with which that metal's compounds are usually off by 0.1 eV for each of its atoms, and seldom by over 0.3. Alloys and other metal-rich compounds of Fe are left out in r²SCAN+U, and one of them might lower the mixture."]}, "run_times": {"this_property": ["HSE06 single point with band energies (18 atoms, 48 k-points, bands at 4 k-points, spin-polarised): 51 s on 16 vCPUs (AMD EPYC).", "r²SCAN+U single point with independent-particle optics (18 atoms, 220 k-points, 110-point k-mesh for the optics, 134 bands, k·p interpolation between the k-points, spin-polarised): 59 s on 16 vCPUs (AMD EPYC).", "r²SCAN+U single point with independent-particle optics (18 atoms, 220 k-points, 1 k-point for the optics, 47 empty bands, spin-polarised): 64 s on 16 vCPUs (AMD EPYC).", "Together these used 46 vCPU-minutes."]}}